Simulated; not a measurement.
{"formula": "SrCu2O2", "space_group": "I4_1/amd", "property": "relaxed structure and ground state", "method": {"name": "revPBE", "program": "dft", "in_general": "The crystal is relaxed with density functional theory in a plane-wave PAW code, using revPBE, a GGA functional, with spin. DFT starts from a learned potential's guess (PET-MAD or PET-OMat) where that lies near the starting structure, and from the starting structure too where the guess goes far. A few collinear magnetic orders are tried wherever a moment survives, and the relaxation keeps the starting symmetry unless such an order lowers it. All this is at 0 K, for perfectly ordered crystals, without zero-point energy, spin–orbit coupling, a Hubbard U or long-range dispersion forces."}, "values": {"volume_Å3_per_atom": 15.65, "density_g_per_cm3": 5.23, "formation_energy_eV_per_atom": -1.276, "band_gap_eV": 1.75, "least_direct_gap_eV": 1.75, "magnetic_order": "none"}, "structure": {"origin_choice": 2, "cell": {"a": 5.637, "c": 9.852}, "sites": [["Sr", "4a", 0, 0.75, 0.125], ["Cu", "8d", 0, 0, 0.5], ["O", "8e", 0, 0.25, 0.126]], "relaxed_in": "revPBE", "starting_structure": "a calculated one from the Materials Project", "before_relaxation": {"space_group": "I4_1/amd", "origin_choice": 2, "cell": {"a": 5.451, "c": 9.829}, "sites": [["Sr", "4a", 0, 0.75, 0.125], ["Cu", "8d", 0, 0, 0.5], ["O", "8e", 0, 0.25, 0.1248]]}}, "notes_on_the_results": {"notes": ["Relaxed SrCu₂O₂: space group I4_1/amd, 10 atoms in the primitive cell, 15.65 Å³ per atom, 5.23 g/cm³", "Neighbours: Sr has 6 O (2 at 2.47 and 4 at 2.82 Å, the nearest two 180° apart) [SrO₆ octahedron, uneven bonds]. Cu has 2 O at 1.86 Å (180° apart) and 2 Cu at 2.82 Å. O has 2 Cu at 1.86 Å (98° apart) and 3 Sr (1 at 2.47 and 2 at 2.82 Å). The shortest Sr–Cu distance is 3.38 Å and Sr–Sr 3.74 Å.", "Formation energy: −1.276 eV per atom, from fcc Sr (space group Fm-3m, ferromagnetic in revPBE, unlike the real metal), fcc Cu (space group Fm-3m) and O₂ molecules.", "Magnetism: no moments survive from a start with parallel spins.", "Band gap (revPBE): 1.75 eV, direct, at Γ."]}, "run_times": {"this_calculation": ["revPBE single point, 2 runs (10 atoms): 6 s (75 k-points, spin-polarised) and 9 s (245 k-points) on 4 vCPUs (AMD EPYC).", "revPBE relaxation (10 atoms, 75 k-points, 6 steps): 7 s on 4 vCPUs (AMD EPYC).", "revPBE single point with band energies, 2 runs (10 atoms, 75 k-points): 5 s (bands at 3 k-points) and 9 s (bands at 61 k-points) on 4 vCPUs (Intel Xeon).", "Together these used 2.4 vCPU-minutes."]}}